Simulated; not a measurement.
{"formula": "ZnSc2S4", "space_group": "Fd-3m", "property": "relaxed structure and ground state", "method": {"name": "r²SCAN", "program": "ABINIT 10.8.3", "in_general": "The crystal is relaxed with density functional theory in ABINIT, a plane-wave PAW code, using r²SCAN, a meta-GGA functional, with spin. DFT starts from a learned potential's guess (PET-MAD or PET-OMat) where that lies near the starting structure, and from the starting structure too where the guess goes far. A few collinear magnetic orders are tried wherever a moment survives, and the relaxation keeps the starting symmetry unless such an order lowers it. All this is at 0 K, for perfectly ordered crystals, without zero-point energy, spin–orbit coupling, a Hubbard U or long-range dispersion forces. ABINIT's PAW files are the JTH set, which was made with PBE."}, "structure": {"origin_choice": 2, "cell": {"a": 10.497}, "sites": [["Zn", "8a", 0.125, 0.125, 0.125], ["Sc", "16d", 0.5, 0.5, 0.5], ["S", "32e", 0.2545, 0.2545, 0.2545]], "relaxed_in": "r²SCAN", "starting_structure": "a calculated one from the Materials Project", "before_relaxation": {"space_group": "Fd-3m", "origin_choice": 2, "cell": {"a": 10.5}, "sites": [["Zn", "8a", 0.125, 0.125, 0.125], ["Sc", "16d", 0.5, 0.5, 0.5], ["S", "32e", 0.2544, 0.2544, 0.2544]]}}, "values": {"volume_Å3_per_atom": 20.66, "density_g_per_cm3": 3.26, "formation_energy_eV_per_atom": -1.855, "band_gap_eV": 0.94, "least_direct_gap_eV": 0.94, "magnetic_order": "none"}, "notes_on_the_results": {"notes": ["Relaxed ZnSc₂S₄: space group Fd-3m, 14 atoms in the primitive cell, 20.66 Å³ per atom, 3.26 g/cm³", "Neighbours: Zn has 4 S at 2.36 Å [ZnS₄ tetrahedron]. Sc has 6 S at 2.58 Å [ScS₆ octahedron]. S has 1 Zn at 2.36 Å and 3 Sc at 2.58 Å. The shortest Sc–Sc distance is 3.71 Å.", "Formation energy: −1.855 eV per atom, from hcp Zn (space group P6_3/mmc), hcp Sc (space group P6_3/mmc, ferromagnetic in r²SCAN, unlike the real metal; the moments lower it by about 40 meV per atom) and orthorhombic S₈ (space group Fddd).", "Magnetism: no moments survive from a start with parallel spins.", "Band gap (r²SCAN): 0.94 eV, direct, at Γ."]}, "run_times": {"this_calculation": ["ABINIT, r²SCAN single point, 2 runs (14 atoms): 2.6 min (16 k-points, spin-polarised, light settings) and 2.7 min (4×4×4 k-mesh) on 16 vCPUs (AMD EPYC).", "The learned potential PET-OMat, finite-difference Hessian to precondition DFT's relaxation (14 atoms): 8 s on 4 vCPUs (Intel Xeon).", "ABINIT, r²SCAN relaxation (14 atoms, 4×4×4 k-mesh, 3 steps): 8.1 min on 16 vCPUs (AMD EPYC).", "ABINIT, r²SCAN single point with band energies (14 atoms, 4×4×4 k-mesh, bands at 34 k-points): 5.5 min on 16 vCPUs (AMD EPYC).", "Together these used 5.1 vCPU-hours."]}}